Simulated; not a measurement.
{"formula": "KCeMnTe3", "space_group": "Cmcm", "property": "altermagnetism and spin splitting", "method": {"name": "r²SCAN+rVV10", "program": "dft", "known_error": "Its classing of a given order agreed with a second analysis for all 137 antiferromagnets in our tests, so it is as sure as the calculated order and structure."}, "notes": ["These values belong to the calculated collinear order, which may well not be the real one, and another order would have others.", "The values leave out spin–orbit coupling.", "The remaining notes are on the crystal's structure and ground state.", "r²SCAN leaves the 4f electron of trivalent Ce at the Fermi level, which can make an insulator a metal. A partly filled 4f shell has several states in r²SCAN, and a calculation can end in one that is up to 0.1 eV per atom above the lowest.", "r²SCAN+rVV10 can choose the wrong magnetic order, or give one to a crystal that really has none."], "caution": "The crystal's structure or ground state is in some doubt; see the notes after the results.", "structure": {"cell": {"a": 4.538, "b": 15.238, "c": 12.098}, "sites": [["K", "4c", 0, 0.2508, 0.25], ["Ce", "4a", 0, 0, 0], ["Mn", "4c", 0, 0.5354, 0.25], ["Te", "4c", 0, 0.9297, 0.25], ["Te", "8f", 0, 0.3632, 0.5673]], "relaxed_in": "r²SCAN+rVV10", "starting_structure": "a calculated one from the Open Quantum Materials Database"}, "values": {"is_altermagnet": false, "largest_spin_moment_within_a_sphere_μB": 4.28, "best_other_order_less_best_altermagnet_meV_per_magnetic_atom": -9.0}, "ground_state": {"method": "r²SCAN+rVV10", "program": "dft", "energy_above_hull_meV_per_atom": 11, "magnetic_order": "antiferromagnetic"}, "notes_on_the_results": {"notes": ["In the calculated order, Mn spins are opposed in all of the Mn–Mn pairs at 4.54 Å and in none at 6.14 Å. In the calculated order, Ce spins are opposed in all of the Ce–Ce pairs at 4.54 Å and in all at 6.05 Å. The real crystal's pattern can be another.", "It isn't an altermagnet, since a translation takes one spin's atoms to the other's, which makes the two spins' bands the same at every k-point. Of the orders that were searched, the best altermagnet lies 9 meV per Ce or Mn atom higher. That compares the best order of each sort on the structure and k-points of the search's rougher runs, and so leaves out what each gains by relaxing.", "The remaining notes are on the crystal's structure and ground state.", "Beside the open 4f shell of trivalent Ce, the gap in r²SCAN+rVV10 usually opens at the 4f levels, and one of this size was typically a third of HSE06's in our tests."]}}